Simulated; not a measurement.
{"formula": "AlN", "space_group": "P6_3mc", "property": "elastic stiffness", "method": {"name": "r²SCAN, from the stresses under strains of about 1% with the atoms relaxed, at 0 K", "program": "dft", "known_error": "In our tests of r²SCAN on semiconductors and insulators without moments, the bulk modulus was typically 6% from the measured one (167 crystals), and the shear modulus 4%, mostly too high (57)."}, "notes": ["The constants are the independent ones, in Voigt's notation, with x along a and y in the plane of a and b.", "The first three moduli are a polycrystal's, as Hill's means of Reuss's and Voigt's bounds, and they give the sound speeds and the Debye temperature. The hydrostatic bulk modulus is a single crystal's, in the limit of zero pressure. The minimum conductivity is Cahill's estimate of what vibrations alone would carry in the same solid fully disordered, at high temperature, and isn't the crystal's.", "An elastically stable crystal can still have unstable vibrations.", "The remaining notes are on the crystal's structure and ground state.", "A crystal with this formula and space group has been made, but this one began from another, predicted structure, and needn't have the same arrangement of atoms.", "The gap in r²SCAN is typically 20 to 30% too narrow, by our tests."], "values": {"bulk_modulus_GPa": 211, "shear_modulus_GPa": 133, "young_modulus_GPa": 329, "poisson_ratio": 0.24, "elastically_stable": true, "elastic_constants_GPa": {"C11": 405, "C12": 144, "C13": 90.6, "C33": 434, "C44": 118}, "density_g_per_cm3": 3.27, "hydrostatic_bulk_modulus_GPa": 210, "bulk_modulus_bounds_GPa": [210, 211], "shear_modulus_bounds_GPa": [131, 134], "universal_anisotropy_index": 0.11, "bulk_over_shear_modulus": 1.58, "young_moduli_along_x_y_z_GPa": [346, 346, 404], "linear_compressibilities_along_x_y_z_per_TPa": [1.55, 1.55, 1.66], "longitudinal_sound_speed_km_per_s": 10.9, "transverse_sound_speed_km_per_s": 6.38, "mean_sound_speed_km_per_s": 7.07, "debye_temperature_K": 964, "minimum_lattice_thermal_conductivity_W_per_m_K": 2.8}, "measured": ["Measured on AlN (hexagonal, P63mc): Debye temperature 950 K (from elastic constants, from polycrystalline elastic constants).", "Measured on AlN (wurtzite, P63mc): Debye temperature 1150 K.", "Measured on AlN (wurtzite, P63mc): Debye temperature 950 K (0 K, calorimetric).", "Measured on AlN (wurtzite, P63mc): Poisson's ratio 0.239.", "Measured on AlN (hexagonal, P63mc): Poisson's ratio 0.25 (ceramic).", "Measured on AlN (hexagonal, P63mc): Young's modulus 308 GPa (ceramic).", "Measured on AlN (hexagonal, P63mc): Young's modulus 345 GPa.", "Measured on AlN (phase not stated): Young's modulus 320 GPa (ceramic, density 3.0 g/cm3).", "Measured on AlN (wurtzite, P63mc): bulk modulus 220 GPa.", "Measured on AlN (wurtzite, P63mc): bulk modulus 210 GPa (300 K).", "Measured on AlN (wurtzite, P63mc): bulk modulus 208 GPa (powder, high-pressure XRD).", "Measured on AlN (wurtzite, P63mc): density 3.3 g/cm³ (298 K).", "Measured on AlN (phase not stated): density 3.26 g/cm³ (298 K, hexagonal).", "Measured on AlN (wurtzite, P63mc): longitudinal speed of sound 10127 m/s.", "Measured on AlN (wurtzite, P63mc): longitudinal speed of sound 10127 m/s, or 10.127 km/s.", "Measured on AlN (wurtzite, P63mc): shear modulus 154 GPa (single crystal, indentation).", "Measured on AlN (wurtzite, P63mc): transverse speed of sound 6333 m/s."], "structure": {"cell": {"a": 3.097, "c": 10.034}, "sites": [["Al", "2a", 0, 0, 0], ["Al", "2b", "1/3", "2/3", 0.2489], ["N", "2a", 0, 0, 0.3105], ["N", "2b", "1/3", "2/3", 0.0605]], "relaxed_in": "r²SCAN", "starting_structure": "a calculated one from the Open Quantum Materials Database"}, "ground_state": {"method": "r²SCAN", "program": "dft", "energy_above_hull_meV_per_atom": 13, "magnetic_order": "none"}, "notes_on_the_results": {"notes": ["The remaining notes are on the crystal's structure and ground state.", "The crystal lies 13 meV per atom above another structure of this formula, a measured one (COD 9008860) in space group P6_3mc too but with its atoms arranged differently."]}, "run_times": {"this_property": ["r²SCAN relaxation in a fixed cell for the elastic constants, 2 runs (8 atoms, 300 k-points, 4 steps): 9 to 10 s each on 4 vCPUs (AMD EPYC).", "r²SCAN relaxation in a fixed cell for the elastic constants, 2 runs (8 atoms, 300 k-points, 4 steps): 9 to 11 s each on 16 vCPUs.", "Together these used 6.6 vCPU-minutes."]}}